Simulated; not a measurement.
{"formula": "Nb6FeGa2", "space_group": "P-62m", "property": "optical response and colour of a metal", "method": {"name": "r²SCAN", "program": "dft", "known_error": "In our tests on 21 metals, its reflectance near 633 nm missed the measured one by 4 percentage points in the median, but by 19 to 28 in copper, TiN and AuAl₂, and in an earlier test by 38 in VN."}, "notes": ["The spectrum is that of independent particles, without local fields or spin–orbit coupling. The free electrons' damping isn't calculated, but taken as 0.1 eV. The transitions between bands are smeared by 0.1 eV, and their lifetimes, which would smooth peaks and dips, are left out.", "A reflectance is a flat surface's at normal incidence, and the colour is that of its mirror reflection in daylight. They and ε are means over polarisations. The film is free-standing and has that mean ε, and the sunlight is AM1.5G. The sphere is far smaller than the wavelength, and a value for a range is a mean over photon energy.", "These are the figures of the magnetic order that is given, and can change much with that order. The plasma energy and colour can be far off if the moments are false.", "The lowest plasmon is taken as the first energy at which ε₁ rises through zero with an ε₂ under 2, or under 5 if that zero is sharp. The strongest peak of energy loss can lie far higher. Over 8 eV ε₁ often grazes zero, so the plasmon can be many eV wide, and another zero could have counted. Its energy hasn't been tested against measurement.", "The remaining notes are on the crystal's structure and ground state.", "r²SCAN puts the magnetic metals Cr, Fe and Co too low in energy beside many of their compounds, so one that has been made can seem unstable, most of all where that element is among its competing phases.", "r²SCAN can give a metal moments that are too large, or that the real one lacks, and can choose the wrong order."], "structure": {"cell": {"a": 7.203, "c": 3.341}, "sites": [["Nb", "3f", 0.4128, 0, 0], ["Nb", "3g", 0.7469, 0, 0.5], ["Fe", "1a", 0, 0, 0], ["Ga", "2d", "1/3", "2/3", 0.5]], "relaxed_in": "r²SCAN", "starting_structure": "a calculated one from the Alexandria database"}, "values": {"unscreened_plasma_energy_of_free_electrons_eV": 3.56, "least_unscreened_plasma_energy_over_polarisations_eV": 2.4, "polarisation_of_plasmon_and_onset": "along c", "lowest_plasmon_eV": 19.7, "interband_onset_eV": null, "reflectance_percent": {"450 nm": 54, "550 nm": 55, "633 nm": 58, "650 nm": 58}, "permittivity_at_633_nm": {"ε1": 0.38, "ε2": 26}, "interband_ε2": {"0.5 eV": 68, "0.75 eV": 68, "1 eV": 41, "1.25 eV": 35, "1.5 eV": 35, "2 eV": 25, "3 eV": 19, "5 eV": 13}, "colour_CIELAB": {"L*": 79, "a*": 1, "b*": 2, "C*": 2}, "sunlight_absorbed_by_an_opaque_piece_percent": 40, "daylight_through_a_10_nm_film_percent": 18, "width_of_hyperbolic_range_eV": 0.0, "absorption_of_a_small_sphere_in_water_um2_per_um3": {"400 to 700 nm": 11, "700 to 1350 nm": 3.9}, "mean_interband_ε2_from_800_to_2500_nm": 48}, "ground_state": {"method": "r²SCAN", "program": "dft", "energy_above_hull_meV_per_atom": 53, "magnetic_order": "ferromagnetic"}, "notes_on_the_results": {"notes": ["The free electrons' plasma energy is 3.56 eV (2.4 across c and 5.1 along c). The plasmon is given for light polarised along c, where the crystal conducts best. That polarisation's ε₁ first rises through zero at 2.17 eV, but with an ε₂ of 22 that is too damped to count as a plasmon. The lowest zero that is sharp, or has little loss, is the plasmon at 19.70 eV.", "For light polarised along c, the ε₂ of the transitions between bands is already over 1 at 0.3 eV, the lowest energy that is looked at, so no onset is given. A clear window, in which it stays under 1 just above the plasmon, is looked for only where the plasmon lies under 5 eV.", "At 633 nm, by axis, ε is 2.1 + 27i across c and −3.1 + 24i along c. Depending on the polarisation, it reflects 57% across c and 59% along c, a contrast of 2 points.", "The absorption of a small sphere of it in water has no strong, clear peak between 0.5 and 5 eV, but rises to 42 μm² per μm³ by 5 eV. The sphere's plasmon needs ε₁ near −3.5 and a small ε₂.", "From 0.93 eV to 2.16 eV, ε₁ is negative for one polarisation and positive for another, and that is the widest of several such stretches. But to count as hyperbolic it has to be larger in size than ε₂ in both, and no such range is 0.05 eV wide. Within that stretch it comes nearest at 1.16 eV, where ε is 9.3 + 34i across c and −9.6 + 37i along c."]}, "run_times": {"this_property": ["r²SCAN single point with independent-particle optics (9 atoms, 720 k-points, 143 bands, k·p interpolation between the k-points, spin-polarised): 4.0 min on 4 vCPUs (AMD EPYC)."]}}